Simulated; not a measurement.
{"series": "Core levels after adsorption of SiF2 on hydroxylated crystalline oxides", "what_changes": "the oxide", "about": "These values are gathered from the members' own records, and the series may have further members that aren't given here. A pair of members is compared in the methods that have both. The methods disagree on it if two put it in opposite orders, each by more than any stated margin, and it's otherwise too close to tell if one is within that margin. Signs are counted likewise. A percentage is null where the mean size is within the margin. Agreement between methods doesn't show that they're right.", "quantities": [{"quantity": "Si 2p3/2 binding energy from the clean face's vacuum level, in eV", "methods_and_checks": ["Plane-wave PAW DFT in VASP 6.6.1, as the difference of total energies with and without a core hole, corrected on a surface for the hole's periodic images. Each functional takes the same structure, which r²SCAN+rVV10 in our DFT code relaxed, mostly from a learned potential's proposal. Each element's binding energies are tied to one measured line, so the functionals' agreement on their size shows little, and it's their changes between members that test them. The runs have a frozen core, and on our test molecules r²SCAN's 2p shifts of Al, Si, P and S were on average 6 to 7% larger than all-electron PySCF's, by up to 0.6 eV, and some metals' were off by as large a share or more. A small shift whose initial- and final-state parts nearly cancel can be off by a larger one. A member with unlike atoms of an element gives the sort that its note names. Unless the quantity names an element, that atom can be of another element from one member to the next, as the one that binds comes first. Outside metals each face has its own zero, its vacuum level, so a change of binding energy between faces includes that of their potentials, and spectra wouldn't show it as it stands. Members can differ in their site and coverage, and their own records have the known errors."], "members": [{"member": "hydroxylated α-Al₂O₃(0001), with 15.3 bridging OH per nm²", "note": "2p3/2 of Si in SiF2, bonded to 2 F, and to O of the surface; its sort is unchecked against measurements", "r²SCAN": 106.18, "HSE06": 106.27, "PBEsol": 106.15}, {"member": "α-cristobalite SiO₂(101) with 4.9 single silanols per nm²", "note": "2p3/2 of Si in SiF2, bonded to 2 F, and to O of the surface; its sort is unchecked against measurements", "r²SCAN": 108.44, "HSE06": 108.61, "PBEsol": 108.38}, {"member": "hydroxylated monoclinic HfO₂(-111), with 2.3 terminal OH and 2.3 bridging OH per nm²", "note": "2p3/2 of Si in SiF2, bonded to 2 F, and to O and Hf of the surface; its sort is unchecked against measurements", "r²SCAN": 107.13, "HSE06": 107.26, "PBEsol": 107.03}], "agreement": {"margin": 0.1, "all methods": {"on_each_member's_sign": {"agree": 3, "disagree": 0}, "on_each_pair's_order": {"agree": 3, "disagree": 0}}, "HSE06 against r²SCAN": {"on_each_member's_sign": {"agree": 3, "disagree": 0}, "on_each_pair's_order": {"agree": 3, "disagree": 0}, "mean_difference": 0.13, "mean_absolute_difference_as_percent_of_the_mean_size": 0.1, "mean_absolute_difference_in_changes_between_members_as_percent_of_their_mean_size": 3.5}, "PBEsol against r²SCAN": {"on_each_member's_sign": {"agree": 3, "disagree": 0}, "on_each_pair's_order": {"agree": 3, "disagree": 0}, "mean_difference": -0.0633, "mean_absolute_difference_as_percent_of_the_mean_size": 0.1, "mean_absolute_difference_in_changes_between_members_as_percent_of_their_mean_size": 3.1}}}, {"quantity": "shift from free SiF2's Si bonded to 2 F, in eV", "methods_and_checks": ["Plane-wave PAW DFT in VASP 6.6.1, as the difference of total energies with and without a core hole, corrected on a surface for the hole's periodic images. Each functional takes the same structure, which r²SCAN+rVV10 in our DFT code relaxed, mostly from a learned potential's proposal. Each element's binding energies are tied to one measured line, so the functionals' agreement on their size shows little, and it's their changes between members that test them. The runs have a frozen core, and on our test molecules r²SCAN's 2p shifts of Al, Si, P and S were on average 6 to 7% larger than all-electron PySCF's, by up to 0.6 eV, and some metals' were off by as large a share or more. A small shift whose initial- and final-state parts nearly cancel can be off by a larger one. A member with unlike atoms of an element gives the sort that its note names. Unless the quantity names an element, that atom can be of another element from one member to the next, as the one that binds comes first. Outside metals each face has its own zero, its vacuum level, so a change of binding energy between faces includes that of their potentials, and spectra wouldn't show it as it stands. Members can differ in their site and coverage, and their own records have the known errors."], "members": [{"member": "hydroxylated α-Al₂O₃(0001), with 15.3 bridging OH per nm²", "note": "2p3/2 of Si in SiF2, bonded to 2 F, and to O of the surface; counted from free SiF2's Si bonded to 2 F; its sort is unchecked against measurements", "r²SCAN": -4.02, "HSE06": -4.09, "PBEsol": -4.03}, {"member": "α-cristobalite SiO₂(101) with 4.9 single silanols per nm²", "note": "2p3/2 of Si in SiF2, bonded to 2 F, and to O of the surface; counted from free SiF2's Si bonded to 2 F; its sort is unchecked against measurements", "r²SCAN": -1.76, "HSE06": -1.74, "PBEsol": -1.8}, {"member": "hydroxylated monoclinic HfO₂(-111), with 2.3 terminal OH and 2.3 bridging OH per nm²", "note": "2p3/2 of Si in SiF2, bonded to 2 F, and to O and Hf of the surface; counted from free SiF2's Si bonded to 2 F; its sort is unchecked against measurements", "r²SCAN": -3.08, "HSE06": -3.09, "PBEsol": -3.16}], "agreement": {"margin": 0.1, "all methods": {"on_each_member's_sign": {"agree": 3, "disagree": 0}, "on_each_pair's_order": {"agree": 3, "disagree": 0}}, "HSE06 against r²SCAN": {"on_each_member's_sign": {"agree": 3, "disagree": 0}, "on_each_pair's_order": {"agree": 3, "disagree": 0}, "mean_difference": -0.02, "mean_absolute_difference_as_percent_of_the_mean_size": 1.1, "mean_absolute_difference_in_changes_between_members_as_percent_of_their_mean_size": 4.0}, "PBEsol against r²SCAN": {"on_each_member's_sign": {"agree": 3, "disagree": 0}, "on_each_pair's_order": {"agree": 3, "disagree": 0}, "mean_difference": -0.0433, "mean_absolute_difference_as_percent_of_the_mean_size": 1.5, "mean_absolute_difference_in_changes_between_members_as_percent_of_their_mean_size": 3.1}}}, {"quantity": "F 1s binding energy from the clean face's vacuum level, in eV", "methods_and_checks": ["Plane-wave PAW DFT in VASP 6.6.1, as the difference of total energies with and without a core hole, corrected on a surface for the hole's periodic images. Each functional takes the same structure, which r²SCAN+rVV10 in our DFT code relaxed, mostly from a learned potential's proposal. Each element's binding energies are tied to one measured line, so the functionals' agreement on their size shows little, and it's their changes between members that test them. The runs have a frozen core, and on our test molecules r²SCAN's 2p shifts of Al, Si, P and S were on average 6 to 7% larger than all-electron PySCF's, by up to 0.6 eV, and some metals' were off by as large a share or more. A small shift whose initial- and final-state parts nearly cancel can be off by a larger one. A member with unlike atoms of an element gives the sort that its note names. Unless the quantity names an element, that atom can be of another element from one member to the next, as the one that binds comes first. Outside metals each face has its own zero, its vacuum level, so a change of binding energy between faces includes that of their potentials, and spectra wouldn't show it as it stands. Members can differ in their site and coverage, and their own records have the known errors."], "members": [{"member": "hydroxylated α-Al₂O₃(0001), with 15.3 bridging OH per nm²", "note": "1s of F in SiF2, bonded to Si; its sort is unchecked against measurements", "r²SCAN": 689.97, "HSE06": 689.84, "PBEsol": 689.96}, {"member": "α-cristobalite SiO₂(101) with 4.9 single silanols per nm²", "note": "1s of F in SiF2, bonded to Si; its sort is unchecked against measurements", "r²SCAN": 691.76, "HSE06": 691.66, "PBEsol": 691.71}, {"member": "hydroxylated monoclinic HfO₂(-111), with 2.3 terminal OH and 2.3 bridging OH per nm²", "note": "1s of F in SiF2, bonded to Si, and to Hf of the surface; its sort is unchecked against measurements", "r²SCAN": 691.29, "HSE06": 691.19, "PBEsol": 691.19}], "agreement": {"margin": 0.1, "all methods": {"on_each_member's_sign": {"agree": 3, "disagree": 0}, "on_each_pair's_order": {"agree": 3, "disagree": 0}}, "HSE06 against r²SCAN": {"on_each_member's_sign": {"agree": 3, "disagree": 0}, "on_each_pair's_order": {"agree": 3, "disagree": 0}, "mean_difference": -0.11, "mean_absolute_difference_as_percent_of_the_mean_size": 0.0, "mean_absolute_difference_in_changes_between_members_as_percent_of_their_mean_size": 1.7}, "PBEsol against r²SCAN": {"on_each_member's_sign": {"agree": 3, "disagree": 0}, "on_each_pair's_order": {"agree": 3, "disagree": 0}, "mean_difference": -0.0533, "mean_absolute_difference_as_percent_of_the_mean_size": 0.0, "mean_absolute_difference_in_changes_between_members_as_percent_of_their_mean_size": 5.0}}}, {"quantity": "shift from free SiF2's F bonded to Si, in eV", "methods_and_checks": ["Plane-wave PAW DFT in VASP 6.6.1, as the difference of total energies with and without a core hole, corrected on a surface for the hole's periodic images. Each functional takes the same structure, which r²SCAN+rVV10 in our DFT code relaxed, mostly from a learned potential's proposal. Each element's binding energies are tied to one measured line, so the functionals' agreement on their size shows little, and it's their changes between members that test them. The runs have a frozen core, and on our test molecules r²SCAN's 2p shifts of Al, Si, P and S were on average 6 to 7% larger than all-electron PySCF's, by up to 0.6 eV, and some metals' were off by as large a share or more. A small shift whose initial- and final-state parts nearly cancel can be off by a larger one. A member with unlike atoms of an element gives the sort that its note names. Unless the quantity names an element, that atom can be of another element from one member to the next, as the one that binds comes first. Outside metals each face has its own zero, its vacuum level, so a change of binding energy between faces includes that of their potentials, and spectra wouldn't show it as it stands. Members can differ in their site and coverage, and their own records have the known errors."], "members": [{"member": "hydroxylated α-Al₂O₃(0001), with 15.3 bridging OH per nm²", "note": "1s of F in SiF2, bonded to Si; counted from free SiF2's F bonded to Si; its sort is unchecked against measurements", "r²SCAN": -3.24, "HSE06": -3.28, "PBEsol": -3.25}, {"member": "α-cristobalite SiO₂(101) with 4.9 single silanols per nm²", "note": "1s of F in SiF2, bonded to Si; counted from free SiF2's F bonded to Si; its sort is unchecked against measurements", "r²SCAN": -1.46, "HSE06": -1.45, "PBEsol": -1.5}, {"member": "hydroxylated monoclinic HfO₂(-111), with 2.3 terminal OH and 2.3 bridging OH per nm²", "note": "1s of F in SiF2, bonded to Si, and to Hf of the surface; counted from free SiF2's F bonded to Si; its sort is unchecked against measurements", "r²SCAN": -1.93, "HSE06": -1.92, "PBEsol": -2.02}], "agreement": {"margin": 0.1, "all methods": {"on_each_member's_sign": {"agree": 3, "disagree": 0}, "on_each_pair's_order": {"agree": 3, "disagree": 0}}, "HSE06 against r²SCAN": {"on_each_member's_sign": {"agree": 3, "disagree": 0}, "on_each_pair's_order": {"agree": 3, "disagree": 0}, "mean_difference": -0.00667, "mean_absolute_difference_as_percent_of_the_mean_size": 0.9, "mean_absolute_difference_in_changes_between_members_as_percent_of_their_mean_size": 2.8}, "PBEsol against r²SCAN": {"on_each_member's_sign": {"agree": 3, "disagree": 0}, "on_each_pair's_order": {"agree": 3, "disagree": 0}, "mean_difference": -0.0467, "mean_absolute_difference_as_percent_of_the_mean_size": 2.1, "mean_absolute_difference_in_changes_between_members_as_percent_of_their_mean_size": 4.5}}}, {"quantity": "shift from the substrate's own line, of a surface atom that the species has changed, in eV", "methods_and_checks": ["Plane-wave PAW DFT in VASP 6.6.1, as the difference of total energies with and without a core hole, corrected on a surface for the hole's periodic images. Each functional takes the same structure, which r²SCAN+rVV10 in our DFT code relaxed, mostly from a learned potential's proposal. Each element's binding energies are tied to one measured line, so the functionals' agreement on their size shows little, and it's their changes between members that test them. The runs have a frozen core, and on our test molecules r²SCAN's 2p shifts of Al, Si, P and S were on average 6 to 7% larger than all-electron PySCF's, by up to 0.6 eV, and some metals' were off by as large a share or more. A small shift whose initial- and final-state parts nearly cancel can be off by a larger one. A member with unlike atoms of an element gives the sort that its note names. Unless the quantity names an element, that atom can be of another element from one member to the next, as the one that binds comes first. Outside metals each face has its own zero, its vacuum level, so a change of binding energy between faces includes that of their potentials, and spectra wouldn't show it as it stands. Members can differ in their site and coverage, and their own records have the known errors."], "members": [{"member": "hydroxylated α-Al₂O₃(0001), with 15.3 bridging OH per nm²", "note": "1s of surface O bonded to H and 2 Al, and to Si of the species; its sort is unchecked against measurements", "r²SCAN": 2.49, "HSE06": 2.48, "PBEsol": 2.32}, {"member": "α-cristobalite SiO₂(101) with 4.9 single silanols per nm²", "note": "1s of surface O bonded to H and Si, and to Si of the species; its sort is unchecked against measurements", "r²SCAN": 1.57, "HSE06": 1.56, "PBEsol": 1.5}, {"member": "hydroxylated monoclinic HfO₂(-111), with 2.3 terminal OH and 2.3 bridging OH per nm²", "note": "4f7/2 of surface Hf bonded to 6 O, and to F of the species; its sort is unchecked against measurements", "r²SCAN": 0.41, "HSE06": 0.45, "PBEsol": 0.38}], "agreement": {"margin": 0.1, "all methods": {"on_each_member's_sign": {"agree": 3, "disagree": 0}, "on_each_pair's_order": {"agree": 3, "disagree": 0}}, "HSE06 against r²SCAN": {"on_each_member's_sign": {"agree": 3, "disagree": 0}, "on_each_pair's_order": {"agree": 3, "disagree": 0}, "mean_difference": 0.00667, "mean_absolute_difference_as_percent_of_the_mean_size": 1.3, "mean_absolute_difference_in_changes_between_members_as_percent_of_their_mean_size": 2.4}, "PBEsol against r²SCAN": {"on_each_member's_sign": {"agree": 3, "disagree": 0}, "on_each_pair's_order": {"agree": 3, "disagree": 0}, "mean_difference": -0.09, "mean_absolute_difference_as_percent_of_the_mean_size": 6.0, "mean_absolute_difference_in_changes_between_members_as_percent_of_their_mean_size": 6.7}}}]}